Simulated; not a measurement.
{"formula": "CdIn4Sb4Se", "space_group": "R3m", "property": "band gap under pressure", "method": {"name": "r²SCAN+rVV10, from cells of slightly less and more volume with the shape and atoms relaxed, at 0 K", "program": "dft", "known_error": "In our tests of r²SCAN on nine mostly stiff crystals without moments, the gap's dE/d ln V was on average 1.0 eV from the measured one and its dE/dP 7 meV per GPa, though a soft crystal's error per GPa can be many times that."}, "caution": "Some of these results are doubtful; see the notes after them.", "structure": {"cell": {"a": 4.57, "c": 55.59}, "sites": [["Cd", "3a", 0, 0, 0], ["In", "3a", 0, 0, 0.1983], ["In", "3a", 0, 0, 0.3957], ["In", "3a", 0, 0, 0.5997], ["In", "3a", 0, 0, 0.7968], ["Sb", "3a", 0, 0, 0.1473], ["Sb", "3a", 0, 0, 0.5487], ["Sb", "3a", 0, 0, 0.7458], ["Sb", "3a", 0, 0, 0.9501], ["Se", "3a", 0, 0, 0.3484]], "relaxed_in": "r²SCAN+rVV10", "starting_structure": "a calculated one, made by putting other elements into a structure from the Materials Project or the Crystallography Open Database and relaxing it with the learned potential PET-OMat"}, "values": {"gap_slope_with_pressure_meV_per_GPa": null, "gap_slope_with_log_volume_eV": null, "least_direct_gap_slope_with_log_volume_eV": null, "hydrostatic_bulk_modulus_GPa": 46.3}, "ground_state": {"method": "r²SCAN+rVV10", "program": "dft", "energy_above_hull_meV_per_atom": 18, "band_gap_eV": 0.05, "band_gap_with_spin_orbit_eV": 0.0, "magnetic_order": "none"}, "notes_on_the_results": {"notes": ["With 1% less and more volume (steps of 0.01 in ln V), and the shape and atoms relaxed, the pressure changes by +0.47 and −0.45 GPa, which is a bulk modulus of 46.3 GPa. Each 1% of volume changes a by 0.33% and c by 0.34%.", "The r²SCAN+rVV10 gap falls under 0.05 eV, which counts as none, when stretched, so no slope is given. From the squeezed cell to the stretched one, the conduction bands begin 0.091, 0.055 and 0.018 eV above the top of the valence bands.", "Spin–orbit coupling closes the gap in r²SCAN+rVV10, so these values, which leave it out, may be far off.", "The remaining notes are on the crystal's structure and ground state.", "In r²SCAN+rVV10, a gap as narrow as this crystal's is often half the real one, or less."]}, "run_times": {"this_property": ["r²SCAN+rVV10 relaxation in a fixed cell, 5 runs (10 atoms, 289 k-points): from 15 s (2 steps) to 23 s (4 steps) on 16 vCPUs (AMD EPYC), summing to 95 s.", "r²SCAN+rVV10 single point with band energies, 3 runs (10 atoms, 169 k-points, bands at 88 k-points): 15 to 25 s each on 16 vCPUs (AMD EPYC), summing to 58 s.", "Together these used 41 vCPU-minutes."]}}